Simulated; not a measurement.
{"formula": "BaSrNi2O6", "space_group": "P-6m2", "property": "band gap", "method": {"name": "HSE06, without phonons or spin–orbit coupling, but for the values that name the coupling", "program": "dft", "known_error": "In our tests on eight compounds of Cr, Fe, Co or Ni without moments, HSE06's gap was always wider than the measured one, by 0.5 to 2.3 eV, about as much as it lay above plain r²SCAN's."}, "notes": ["If this gap lies between the filled and the empty d levels of Ni, HSE06 may overstate it, since in pyrite it sets such levels over 1 eV farther apart than GW does (Zhang and Jiang, 2021, Front. Chem. 9, 747972).", "HSE06's band edges were sought on its k-mesh, at points where the ground state's bands lie at or near their edges, and where its own levels pointed to a narrower gap. So a place that symmetry doesn't fix is usually taken from those bands, and is only rough.", "Coordinates of k are in the reciprocal axes of the conventional cell."], "structure": {"cell": {"a": 5.527, "c": 4.759}, "sites": [["Ba", "1a", 0, 0, 0], ["Sr", "1d", "1/3", "2/3", 0.5], ["Ni", "2i", "2/3", "1/3", 0.2498], ["O", "3j", 0.5162, 0.4838, 0], ["O", "3k", 0.8164, 0.1836, 0.5]], "relaxed_in": "r²SCAN+U (U = 2.4 eV on Ni)", "starting_structure": "a calculated one, made by putting other elements into a structure from the Materials Project or the Crystallography Open Database and relaxing it with the learned potential PET-OMat"}, "values": {"band_gap_eV": 3.1, "gap_type": "indirect", "valence_top_at": "near k = (0.08, 0, 0)", "conduction_bottom_at": "near k = (0.5, 0, 0.37)", "least_direct_gap_eV": 3.21, "least_direct_gap_at": "near k = (0.08, 0, 0)", "band_gap_with_spin_orbit_eV": 3.07}, "ground_state": {"method": "r²SCAN+U", "program": "dft", "energy_above_hull_meV_per_atom": 21, "band_gap_eV": 1.86, "magnetic_order": "none"}, "notes_on_the_results": {"notes": ["The gap with spin–orbit coupling is HSE06's, less the 0.03 eV that the coupling takes from the gap in r²SCAN on this structure."]}, "run_times": {"this_property": ["HSE06 single point with band energies (10 atoms, 80 k-points, bands at 7 k-points): 20 s on 16 vCPUs (AMD EPYC).", "r²SCAN single point, 2 runs (10 atoms): 6 s (80 k-points) and 11 s (392 k-points) on 4 vCPUs (AMD EPYC).", "r²SCAN single point with band energies, 2 runs (10 atoms, 80 k-points): 9 s (bands at 22 k-points) and 17 s (bands at 70 k-points) on 4 vCPUs (AMD EPYC).", "r²SCAN+SOC single point with band energies (10 atoms, 80 k-points, with a search for the band edges over many further k-points): 17 s on 16 vCPUs (AMD EPYC).", "Together these used 13 vCPU-minutes.", "Of these, the runs added for a hybrid functional (methods run: HSE06) used 5.3 vCPU-minutes.", "Of these, the runs added for a study of the band edges with spin–orbit coupling (methods run: r²SCAN, r²SCAN+SOC) used 7.4 vCPU-minutes.", "A calculation may also rest on runs that weren't added for it."]}}